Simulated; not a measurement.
{"formula": "VW6Mo5", "space_group": "Immm", "property": "plasma frequency and Fermi velocity", "method": {"name": "r²SCAN", "program": "The DFT code and BoltzTraP2 26.3.1", "known_error": "In our tests on 28 metals, its plasma frequencies missed the measured ones by 13% in the median and were mostly too high, most of all in the magnets Fe and FeSn, at 1.7 and 2.6 times the measured."}, "notes": ["The sums over the Fermi surface are at 300 K, without spin–orbit coupling. The plasma frequency is Drude's, unscreened. All electrons are taken to have one mean free path λ, which isn't calculated. Correlations that make electrons heavier are left out."], "caution": "Some of these results are doubtful; see the notes after them.", "structure": {"cell": {"a": 4.45, "b": 6.285, "c": 13.346}, "sites": [["V", "2a", 0, 0, 0], ["W", "4h", 0, 0.2525, 0.5], ["W", "8l", 0, 0.2487, 0.1657], ["Mo", "2d", 0.5, 0, 0.5], ["Mo", "4i", 0, 0, 0.3334], ["Mo", "4j", 0.5, 0, 0.1659]], "relaxed_in": "r²SCAN", "starting_structure": "a calculated one from the Alexandria database"}, "values": {"plasma_frequency_eV": 6.24, "rms_fermi_velocity_1e5_m_per_s": 7.3, "resistivity_times_mean_free_path_1e-16_ohm_m2": 9.93, "lowest_plasma_frequency_eV": 5.98, "highest_plasma_frequency_eV": 6.45, "resistivity_times_mean_free_path_along_best_axis_1e-16_ohm_m2": 9.49, "resistivity_times_mean_free_path_along_worst_axis_1e-16_ohm_m2": 10.6}, "ground_state": {"method": "r²SCAN", "program": "dft", "energy_above_hull_meV_per_atom": 7, "magnetic_order": "none"}, "notes_on_the_results": {"notes": ["The plasma frequency is 6.45 eV along a, 6.28 along b and 5.98 along c, with a root mean square of 6.24. On their own k-mesh, these sums have 0.43 states per eV and atom at the Fermi level.", "The resistivity times λ is 9.49 × 10⁻¹⁶ Ω m² along a, 9.78 along b and 10.6 along c, with a harmonic mean of 9.93.", "These figures aren't quite converged: between the two densest k-meshes that were used, the lowest, the middle and the highest plasma frequency differ by 0.24, 0.28 and 0.22 eV, and their root mean square by 4%.", "A check of the slopes at some points suggests that the interpolation makes the plasma frequency about 3% too low."]}, "run_times": {"this_property": ["r²SCAN single point with band energies, 24 runs (12 atoms, 243 k-points): from 12 s (bands at 320 k-points) to 38 s (bands at 979 k-points) on 16 vCPUs (AMD EPYC), summing to 10 min.", "BoltzTraP2, band interpolation and Boltzmann transport, 4 runs (12 atoms, 11 bands): from 9 s (77 irreducible k-points) to 19 s (1,178 irreducible k-points) on 4 vCPUs (AMD EPYC), summing to 52 s.", "BoltzTraP2, band interpolation and Boltzmann transport, 2 runs (12 atoms, 11 bands): 40 s (3,306 irreducible k-points) and 5.7 min (9,786 irreducible k-points) on 32 vCPUs (AMD EPYC).", "Together these used 6.2 vCPU-hours."]}}